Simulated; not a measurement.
{"formula": "LaYPd4Sn2", "space_group": "P-6m2", "property": "phonon-limited electrical resistivity", "method": {"name": "Harmonic phonons and their coupling to the electrons by linear response in PBEsol, with spin–orbit coupling, and then the Boltzmann equation, whose result our own script scales to the converged plasma energy", "program": "dft", "known_error": "In our tests on 16 heavy metals it gave 0.6 to 1.3 times the measured resistivities, and typically 0.85 times."}, "notes": ["La and Y are ordered here on sites with like surroundings, over which a real sample may mix them at random. The resistivity is the ordered model's. Scattering by disorder is left out, and can far outweigh the phonons', so the disordered alloy's may be many times higher.", "The mesh of phonons stands for a supercell 14 Å wide. The electrons' smearing of 0.4 eV, with which the phonons were calculated, can hide a weak charge-density wave. For the sums over the Fermi surface, the phonons and their coupling were interpolated onto a much denser mesh.", "The resistivity that is given without an axis is the inverse of the conductivity's mean over directions, the mean free path is a mean too, and the plasma energy a root mean square.", "The wire is a square one along the best of three directions at right angles, whose walls scatter every electron diffusely. Wires in other directions may differ: in our two tests on cubic metals, they gave up to 7% more in NiAl, and about twice as much in ReO₃.", "In our tests on 19 superconductors, which were without spin–orbit coupling, λ in PBEsol missed the value inferred from experiment by a factor of 1.4 on average.", "It's in PBEsol since we don't run r²SCAN's linear response with spin–orbit coupling."], "caution": "Some of these results are doubtful; see the notes after them.", "values": {"resistivity_300K_microohm_cm": 23, "resistivity_by_axis_300K_microohm_cm": {"a": 18, "c": 52}, "resistivity_rise_300K_percent_per_K": 0.35, "resistivity_77K_microohm_cm": 4.7, "resistivity_of_8nm_wire_along_best_of_three_axes_300K_microohm_cm": 28, "current_weighted_mean_free_path_300K_nm": 6.2, "drude_lifetime_300K_fs": 9.8, "electronic_thermal_conductivity_by_wiedemann_franz_300K_W_per_m_K": 32, "plasma_energy_eV": 4.7, "plasma_energy_by_axis_eV": {"a": 5.2, "c": 3.2}, "root_mean_square_fermi_speed_1e6_m_per_s": 0.56, "states_of_both_spins_at_fermi_level_per_eV_per_atom": 0.55, "electron_phonon_coupling_lambda": 0.41, "transport_electron_phonon_coupling": 0.42, "phonon_energy_below_which_half_of_the_transport_coupling_lies_meV": 10, "phonon_energy_below_which_half_of_the_resistivity_at_77K_lies_meV": 9.8}, "structure": {"cell": {"a": 4.613, "c": 9.151}, "sites": [["La", "1a", 0, 0, 0], ["Y", "1d", "1/3", "2/3", 0.5], ["Pd", "2g", 0, 0, 0.338], ["Pd", "2h", "1/3", "2/3", 0.1773], ["Sn", "2i", "2/3", "1/3", 0.2668]], "relaxed_in": "r²SCAN", "starting_structure": "a calculated one from the Open Quantum Materials Database"}, "ground_state": {"method": "r²SCAN", "program": "dft", "energy_above_hull_meV_per_atom": 19, "magnetic_order": "none"}, "notes_on_the_results": {"notes": ["The values aren't for the structure given, but for the one to which it relaxes again in PBEsol without spin–orbit coupling, where its volume is 3.0% smaller.", "In μΩ cm, the resistivity is 1207 times the transport coupling, λ_tr, over the square of the plasma energy in eV, times 0.98 for how fully 300 K excites the phonons, and times 1.00 for the rest: the current favours the states that scatter least, and the bands change within kT of the Fermi level. The rise with temperature and the value at 77 K are by Ziman's formula, which at 77 K lay 10 to 80% above the full Boltzmann equation in our tests.", "The mean free path isn't scaled to the converged plasma energy, and its convergence with the mesh for the Fermi surface wasn't checked. With an eighth of the points on the mesh for the Fermi surface, the resistivity comes out 2% lower, and changes by up to 2% along single directions, and the wire's differs by 1%. The full mesh's density of states is within 3% of the converged one. The phonons' own mesh wasn't refined. At q = (0.5, 0, 0) and q = (0.5, 0, 0.5) in the reciprocal axes of the cell that is given, where a distortion would double the primitive cell, the phonons are merely interpolated, so an instability there could be missed."]}, "run_times": {"this_property": ["PBEsol single point, 2 runs (8 atoms): 6 s (75 k-points) and 22 s (726 k-points) on 4 vCPUs (Intel Xeon).", "PBEsol relaxation (8 atoms, 256 k-points, 6 steps): 29 s on 4 vCPUs (Intel Xeon).", "PBEsol+SOC DFPT electron–phonon coupling with its ground state, Boltzmann resistivity and Eliashberg equations (8 atoms, 144 k-points, 18-point q-mesh, 3,888-point fine k- and q-mesh): 26 min on 60 vCPUs (Intel Xeon).", "Together these used 26 vCPU-hours."]}}